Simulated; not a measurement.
{"formula": "TaPt12Sn3", "space_group": "P4/mmm", "property": "orbital make-up of the electronic states", "method": {"name": "r²SCAN, with Löwdin's projections of the states", "program": "our DFT code", "known_error": "In our tests on 61 crystals, our DFT code and VASP agreed within 0.05 eV on a centre and 1 point on a share nine times in ten, but another choice of orbitals often changes a share by 10 to 60% of itself, and typically moves a centre by 0.1 eV, or by 0.3 for an early metal's d and 0.7 for a metal's p."}, "notes": ["Our DFT code projects the states on free atoms' orbitals, made orthogonal by Löwdin's method, and our own script averages over energy, so counts and shares are approximate.", "A shell's centre is the mean energy of the middle 80% of its filled states, over all its element's atoms, and its marks are the means around their 10% and 90% points. Its count includes its share of the bonds, so a formally empty shell has one too.", "Energies are from the Fermi level, and states are counted down to −12 eV, or −17 for Ta 5d, Sn 5s and Sn 5p. A shell may have gaps between its marks, so its centre is a mean and needn't be a level. Weight in a distant band can pull a mark far out, and the centre too.", "Densities of states are of both spins, and are converged to about 5%, except beside narrow peaks and in dips. Those at the Fermi level are averaged over about 0.1 eV, so beside a steep edge they take in its tail.", "The rest of the states lies in shells that aren't named, such as most elements' outer s, or in no orbital, as between the atoms. Most metals' empty p shells aren't projected on, so their neighbours' counts and shares take in part of that weight.", "These states are calculated without spin–orbit coupling, which would split Pt 5d, Sn 5p and Ta 5d."], "values": {"filled_shells": {"Ta 5d": {"electrons_per_atom": 3.7, "centre_eV": -4.74, "lower_mark_eV": -7.3, "upper_mark_eV": -2.0}, "Pt 5d": {"electrons_per_atom": 9.0, "centre_eV": -3.96, "lower_mark_eV": -6.5, "upper_mark_eV": -1.6}, "Sn 5s": {"electrons_per_atom": 1.4, "centre_eV": -8.73, "lower_mark_eV": -11.2, "upper_mark_eV": -1.9}, "Sn 5p": {"electrons_per_atom": 2.5, "centre_eV": -5.67, "lower_mark_eV": -8.2, "upper_mark_eV": -2.3}}, "states_at_the_fermi_level_per_eV_per_atom": 0.2, "mean_states_per_eV_per_atom_in_ranges_from_the_fermi_level": {"−1.5 to 0 eV": 0.42, "−0.3 to 0 eV": 0.16, "0 to 0.3 eV": 0.45, "0 to 1.5 eV": 0.63}, "shares_at_the_fermi_level_percent": {"Pt 5d": 64, "Sn 5p": 23, "Ta 5d": 7, "the rest": 6}, "states_at_the_fermi_level_per_eV_per_atom_of_its_element": {"Ta 5d": 0.22, "Pt 5d": 0.17, "Sn 5s": 0.005, "Sn 5p": 0.24}}, "structure": {"cell": {"a": 4.008, "c": 16.116}, "sites": [["Ta", "1a", 0, 0, 0], ["Pt", "1c", 0.5, 0.5, 0], ["Pt", "1d", 0.5, 0.5, 0.5], ["Pt", "2h", 0.5, 0.5, 0.2453], ["Pt", "4i", 0, 0.5, 0.1177], ["Pt", "4i", 0, 0.5, 0.3739], ["Sn", "1b", 0, 0, 0.5], ["Sn", "2g", 0, 0, 0.2523]], "relaxed_in": "r²SCAN", "starting_structure": "a calculated one from the Alexandria database"}, "ground_state": {"method": "r²SCAN", "program": "our DFT code", "energy_above_hull_meV_per_atom": 9, "magnetic_order": "none"}, "notes_on_the_results": {"notes": ["Within 1.5 eV of the Fermi level the density of states, per eV and atom and averaged over about 0.1 eV, is highest (0.88) at +0.70 eV. It stays above half of that from +0.18 to +1.38 eV. Within 1.5 eV of the Fermi level it is lowest (0.16) at −0.15 eV."]}, "run_times": {"this_property": ["Our DFT code, r²SCAN single point with density of states (16 atoms, 243 k-points, 1,024-point k-mesh for the density of states): 55 s on 16 vCPUs (Intel Xeon)."]}}